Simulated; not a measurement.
{"formula": "CeRu4P12", "space_group": "Im-3", "property": "relaxed structure and ground state", "method": {"name": "PBE", "program": "dft", "in_general": "The crystal is relaxed with density functional theory in a plane-wave PAW code, using PBE, a GGA functional, with spin. DFT starts from a learned potential's guess (PET-MAD or PET-OMat) where that lies near the starting structure, and from the starting structure too where the guess goes far. A few collinear magnetic orders are tried wherever a moment survives, and the relaxation keeps the starting symmetry unless such an order lowers it. All this is at 0 K, for perfectly ordered crystals, without zero-point energy, spin–orbit coupling, a Hubbard U or long-range dispersion forces."}, "notes": ["Ce's 4f electrons are in the valence. Functionals often place such levels poorly, and we haven't tested PBE on them."], "structure": {"cell": {"a": 8.087}, "sites": [["Ce", "2a", 0, 0, 0], ["Ru", "8c", 0.25, 0.25, 0.25], ["P", "24g", 0, 0.144, 0.3557]], "relaxed_in": "PBE", "starting_structure": "a calculated one from the Materials Project", "before_relaxation": {"space_group": "Im-3", "cell": {"a": 8.055}, "sites": [["Ce", "2a", 0, 0, 0], ["Ru", "8c", 0.25, 0.25, 0.25], ["P", "24g", 0, 0.1433, 0.3565]]}}, "values": {"volume_Å3_per_atom": 15.55, "density_g_per_cm3": 5.75, "formation_energy_eV_per_atom": -0.712, "band_gap_eV": 0.17, "least_direct_gap_eV": 0.17, "magnetic_order": "none"}, "notes_on_the_results": {"notes": ["Relaxed CeRu₄P₁₂: space group Im-3, 17 atoms in the primitive cell, 15.55 Å³ per atom, 5.75 g/cm³", "Neighbours: Ce has 12 P at 3.10 Å and 8 Ru at 3.50 Å. Ru has 6 P at 2.36 Å and 2 Ce at 3.50 Å [RuP₆ octahedron, angles 82 to 98°]. P has 2 P at 2.33 Å, 2 Ru at 2.36 Å and 1 Ce at 3.10 Å.", "Formation energy: −0.712 eV per atom, from fcc Ce (space group Fm-3m), hcp Ru (space group P6_3/mmc) and black P (space group Cmce; measured enthalpies usually start from red P or else from white P, which lies higher).", "Magnetism: no moments. No lower state came from starting with parallel or opposed spins.", "Band gap (PBE): 0.17 eV, direct, at Γ. The conduction bands are as low at a point near k = (0.42, 0, 0.27), to within 0.01 eV. Here k is in the reciprocal axes of the conventional cell."]}, "run_times": {"this_calculation": ["PBE single point, 7 runs: from 2 s (17 atoms, 4×4×4 k-mesh, light settings) to 14 s (34 atoms, 3×3×3 k-mesh, spin-polarised, light settings) on 4 vCPUs, summing to 60 s.", "PBE single point (34 atoms, 32 k-points, spin-polarised, light settings): 14 s on 16 vCPUs (AMD EPYC).", "PBE relaxation (17 atoms, 5×5×5 k-mesh, 5 steps): 31 s on 4 vCPUs (Intel Xeon).", "PBE single point with band energies, 3 runs (17 atoms, 5×5×5 k-mesh): from 10 s (bands at 16 k-points) to 13 s (bands at 19 k-points) on 4 vCPUs (Intel Xeon), summing to 36 s.", "Together these used 12 vCPU-minutes."]}}